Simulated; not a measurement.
{"formula": "In(SeO3)(OH)", "space_group": "P-1", "property": "point defect", "of": {"defect": "Tm on In's site", "site": ["In", "2i", 0.308, 0.6853, 0.4862]}, "method": {"name": "r²SCAN supercell at one k-point, searched from several starting structures in PBEsol, corrected for its size, and set against HSE06's band edges, with the 4f electrons of Tm held in the core, as many as Tm³⁺ has", "program": "VASP 6.6.1, with our DFT code for the band edges and the permittivity, and pydefect 0.10.1 for the correction", "known_error": "This sort of defect wasn't checked systematically, but donors' levels deeper than 0.1 eV were 0.4 eV from measured ones on average, and anion vacancies' 0.6 eV; any level at which the 4f shell of Tm gains or loses an electron is missing, and so is any charge that needs one; formation energies were 0.5 eV off for Schottky and Frenkel pairs, nearly all in halides, and a like calculation of neutral oxygen vacancies was 0.8 eV off."}, "notes": ["An electron that might trap itself beside it wasn't sought. This Tm has no valence electron left to give once the defect's charge is 0, so at +2 the further holes are on the host's atoms. Only the nearest neighbours are listed, so longer bonds may be left out.", "The remaining notes are on the crystal's structure and ground state.", "The gap in r²SCAN is typically 20 to 30% too narrow, by our tests."], "caution": "Some of these results are doubtful; see the notes after them.", "values": {"stable_charges": null, "transition_levels": null, "formation_energy_with_fermi_level_at_valence_band_top_eV": null, "formation_energy_with_fermi_level_in_mid_gap_eV": null}, "structure": {"cell": {"a": 5.686, "b": 8.051, "c": 8.171, "alpha": 87.96, "beta": 79.69, "gamma": 83.1}, "sites": [["In", "2i", 0.1075, 0.0211, 0.1857], ["In", "2i", 0.308, 0.6853, 0.4862], ["H", "2i", 0.1564, 0.2393, 0.3918], ["H", "2i", 0.4873, 0.0792, 0.6972], ["Se", "2i", 0.102, 0.3596, 0.765], ["Se", "2i", 0.4285, 0.7297, 0.8817], ["O", "2i", 0.0082, 0.2146, 0.3598], ["O", "2i", 0.1432, 0.1565, 0.7074], ["O", "2i", 0.151, 0.5647, 0.3056], ["O", "2i", 0.1677, 0.8656, 0.959], ["O", "2i", 0.3269, 0.4367, 0.615], ["O", "2i", 0.3549, 0.8826, 0.3148], ["O", "2i", 0.36, 0.1806, 0.0469], ["O", "2i", 0.4737, 0.7852, 0.678]], "relaxed_in": "r²SCAN", "starting_structure": "a calculated one from the Materials Project"}, "ground_state": {"method": "r²SCAN", "program": "our DFT code", "energy_above_hull_meV_per_atom": 0, "magnetic_order": "none"}, "notes_on_the_results": {"notes": ["Charges from +4 to −2 were calculated, in a supercell of 84 atoms whose images lie 10.4 Å apart. There, at one mean-value k-point, away from Γ, VASP relaxed 23 defect structures with PBEsol, and then, with r²SCAN, the best at each charge that the defect held. A relaxation stops, often at its first step in the second functional, once it is predicted to gain under 4 meV more in the first or 8 meV in the second, and that gain is counted. One that runs out of steps may have up to 50 meV left. The size correction (after Kumagai and Oba) uses a static permittivity of 6.8 to 9.3 by axis. Of two sites it is on the one that is lowest at a charge of 0, by 0.00 eV in PBEsol. Its other charges were started only there, and on another site its levels may differ.", "The band edges are HSE06's, by our DFT code, 5.2 eV apart. Aligned by the mean electrostatic potential, HSE06's valence-band top lies 0.61 eV below r²SCAN's, and its conduction-band bottom 0.30 eV above r²SCAN's, whose gap is 4.26 eV with the supercell's settings. Unless it is said below, a deep level stays put while those edges move, so its depth changes by that edge's shift.", "The defect's levels aren't settled, since at a charge of −2 the whole cell rearranged. Started from the same rearrangement, the perfect supercell gains nothing that matters in PBEsol, so the rearrangement is the defect's own, and reaches too far for this cell.", "The study goes on without counting those runs of the defect, so none of the numbers below is settled. That leaves no calculated state at a charge of −2, though one there may be stable. It may lie far lower, so any formation energy below may be far too high, and any charge beyond those that were calculated is a guess. As the Fermi level rises through the gap, the defect's charge goes from +2 to +1, then 0. (+2/+1) isn't settled: it comes out 0.15 eV above the valence-band top and 5.02 eV below the conduction-band bottom, but would move towards the trapped hole's level by as much as that one is too deep. The crossing (+2/0) doesn't depend on that, and lies 0.45 eV above the valence-band top. (+1/0) lies 0.76 eV above the valence-band top and 4.40 eV below the conduction-band bottom: its hole traps itself on and around one Se (one with 3 O neighbours). That comes from the closed shell's own orbital, counted from the band edge, which avoids the self-interaction that spreads such a carrier. This level moves with that edge, so HSE06's shift is no part of its depth. In our tests a carrier that spreads this far over its neighbours came out 0.2 to 0.3 eV too deep in a cell of the usual size. This study doesn't try the perfect crystal, which may trap a hole as deeply by itself.", "At a charge of 0, it has 6 O at 2.15 to 2.30 Å, where In had 6 O at 2.09 to 2.23 Å. At a charge of +2, it has 7 O at 2.11 to 2.47 Å, where In had 6 O at 2.09 to 2.23 Å, and lies 0.5 Å off the site, and one H atom has moved 1.4 Å away from the defect's site, and two O have formed a bond of 1.47 Å. At a charge of +1 the defect has the trapped hole. 26% of its orbital is on one Se, with 60% in all on three O nearby. The Se's 3 bonds to O, of 1.69 to 1.75 Å, shorten by between 0.03 and 0.06 Å. The Se moves 0.19 Å relative to those neighbours. Farther out, one H at 2.93 Å moves most, by 0.60 Å.", "Formation energy, not settled: 0.40 eV with the Fermi level in mid-gap (−0.51 eV at the valence-band top and 0.40 eV at the conduction-band bottom), under the conditions of growth that favour the defect most, with chemical potentials, counted from the elements at 0 K, of −8.76 eV for Tm and −2.74 eV for In, in equilibrium with solid In(OH)₃ from the Materials Project and solid Tm₂(SeO₃)₃ (structure by analogy). Where the energy is below zero, the defect would form until it had moved the Fermi level. The competing phases have Tm only as trivalent, so a real phase with another valence could raise the defect's least cost.", "At a charge of +1 the defect can capture an electron from the conduction-band bottom, which frees 4.40 eV. Its luminescence isn't settled, since its levels aren't, so these numbers are only for information. The atoms then move, by 5.0 amu^½ Å in mass-weighted distance, and give 1.14 eV to phonons, so the emission peaks at 3.27 eV. Of that relaxation, 0.33 eV is the correction for the cell's size, mostly for the ions' polarisation beyond it. The motion and its forces are only those within the cell. By the forces that set off that motion, the phonons' mean energy is 65 meV, and so the Huang–Rhys factor is 17. That makes the band 0.64 eV wide at half its height in the cold, and 0.69 eV at 300 K. The two states' parabolas cross 2.4 eV up, which is the classical barrier to capture without light. Any error in HSE06's gap passes into these energies.", "At a charge of −2 at least one starting structure didn't settle, or rearranged the whole cell, and is left out. The 4f electrons of Tm are held in the core, so any band edge, level or trapping that they would bring is left out.", "These further numbers aren't settled. A state at a charge of −2 isn't counted, since the whole cell rearranged. If it is counted, then by r²SCAN's own states, at +3, +2, +1, 0 and −2, without the trapped one, (0/−2) lies 0.72 eV below the conduction-band bottom.", "The remaining notes are on the crystal's structure and ground state.", "Learned potentials relaxed some other structures of this formula and put them higher, and DFT didn't calculate them, so one may still be lower."]}, "run_times": {"this_property": ["Our DFT code, r²SCAN single point (28 atoms, 32 k-points): 9 s on 16 vCPUs (AMD EPYC).", "Our DFT code, HSE06 single point (28 atoms, 18 k-points): 1.7 min on 16 vCPUs (AMD EPYC).", "Our DFT code, r²SCAN single point with band energies (28 atoms, 60 k-points, bands at 4 k-points): 10 s on 16 vCPUs (AMD EPYC).", "Our DFT code, r²SCAN DFPT Γ-point phonons, permittivity and Born charges with their ground state (28 atoms, 32 k-points, further k-points of its own for the field's response): 90 s on 16 vCPUs (AMD EPYC).", "pydefect, finite-size charge corrections, 28 runs: 1 to 5 s each on 4 vCPUs (AMD EPYC), summing to 70 s.", "Its runs, timed or not, include those on the perfect crystal, and any on an element, but not those behind its hull of competing phases."]}}